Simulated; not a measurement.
{"material": "amorphous SiO₂/largely crystalline HfO₂ with an oxide layer of 75% P and 25% Al", "family": "dipole layers between amorphous silica and largely crystalline hafnia", "design": {"dopant": "P", "codopant": "Al", "share": 25}, "added_cations_1e14_per_cm2": {"Al": 1.81, "P": 5.44}, "method": "Learned potentials made this structure. NEP89 quenched the two films, and PET-MAD relaxed them, and then, with every mass set to 25 u, melted the middle of the stack at 5000 K, held it at 3200 K for 4.5 ps, cooled it to 1400 K in 9 ps and then to 100 K, and relaxed it. r²SCAN at 500 eV (PAW, Γ point, dipole correction) then relaxed it for up to 12 steps, towards 0.12 eV/Å. Atoms tagged 0 stayed where the potentials put them, and those tagged 2 moved as one body. The undoped stacks' and crystalline oxides' values were calculated beforehand in the DFT code, with the same PAW files. A threshold shift is the vacuum step of a blank, which is the same stack with a layer of HfO₂, less this stack's. In trials with P alone, no chain of bonds joined the silica to the hafnia in 3 of 16 cells. The shift of such a cell is that of two separate faces with the oxide between them, and not of a bonded gate stack.", "check_against_measurements": "This method missed its check: for six elements, differences between mean shifts were 0.32 V off, where 0.25 was allowed and predicting no change gives 0.44. That supports a large change's direction, and not its size. The other quantities are unchecked. Measured with Al alone, in other stacks: +40 mV for each 10¹⁴/cm² (Suarez-Segovia et al., IEEE Electron Device Letters), and +0.12 V for 0.56 nm of its oxide (Zheng et al., IEEE Transactions on Electron Devices, 2022). No measured shift was compared for P.", "limits": "There is no silicon channel, gate metal or fixed charge, and the layer was put at the interface by hand. The potentials have no explicit long-range electrostatics. PET-MAD's energies favour large dipoles more than r²SCAN's do, so it probably exaggerates differences between layers. The slab's free faces can set its gap. The melt's height is fixed by an assumed volume for each oxide, which the added thickness mostly repeats.", "note": "This is one small glass. Its step scatters from glass to glass by 0.6 to 1.2 V, depending on the layer, so only the mean of many is a prediction. A state's shares are as the DFT code divides it among the atoms, and another division would give other shares.", "zero_of_the_shifts": "The blank only adds HfO₂ to HfO₂, which should shift nothing, yet its vacuum step lies 0.26 ± 0.05 V from that of the stack with no layer, for an unknown cause. So the zero of these shifts is unsure by about that much, and those from the blank were mostly more negative than the measured ones.", "threshold_shift_of_all_cells_V": {"mean": -0.291, "standard_error": 0.093, "cells": 126, "mean_from_the_stack_with_no_layer": -0.027}, "r2SCAN": {"vacuum_step_hafnia_less_silica_eV": -0.919, "slab_gap_eV": 4.07, "highest_filled_state_shares": {"Si": 0.03, "O": 0.93, "Hf": 0.03, "Al": 0.01, "P": 0.01}, "lowest_empty_state_shares": {"Si": 0.0, "O": 0.4, "Hf": 0.59, "Al": 0.0, "P": 0.0}, "threshold_shift_V": -0.321, "largest_force_left_eV_per_angstrom": 0.056, "dopants": {"Al": {"effective_coordination_number": 4.25, "oxygen_bond_angstrom": 1.793, "share_of_its_oxygens_on_Si": 0.11, "share_of_its_oxygens_on_Hf": 0.33}, "P": {"effective_coordination_number": 3.89, "oxygen_bond_angstrom": 1.538, "share_of_its_oxygens_on_Si": 0.22, "share_of_its_oxygens_on_Hf": 0.48}}, "Si_O_Si_bridges": 45, "oxygens_on_one_Si": 6, "O_O_bonds": 0}, "structure_from_the_learned_potentials": {"cell_angstrom": [10.5, 10.5, 30.0], "elements": "Si Si O O O O Si Si O Si Si Si O O Si O O O O O Si Si Si O Si Si O O Si Si O Si O O O O O Si Si O O O O O O O O O O O Si O Si O O O Si O O O Si O O O O O O O O Si Si O O O O O Hf Hf Hf O O O Hf O O O O O Hf O Hf O Hf O O O O Hf O O Hf O Hf Hf Hf O O Hf Hf O Hf O O O O O Hf O O O O O Hf Hf Hf O Hf O Hf O O O O O O Hf O O O O O Hf O Hf O O O Al O O P O P P O Al O O O P O O O P O O O O O P", "tags": "11101110100010000010101010011111000100001110011001001010010111100110010111211111121212222121212112221222111211222212111221212112221111222222112111111111111111111111111111", "positions_angstrom": [[1.65, 10.081, 12.696], [8.076, 1.087, 9.277], [1.973, 5.696, 9.608], [2.651, 1.291, 7.302], [2.029, 9.045, 13.835], [8.091, 9.5, 12.27], [4.651, 7.806, 12.335], [8.625, 1.405, 6.193], [8.542, 6.771, 12.525], [2.862, 2.906, 7.233], [1.826, 6.92, 8.586], [10.411, 3.842, 6.143], [3.868, 6.431, 12.65], [6.499, 3.457, 7.466], [7.624, 4.631, 7.51], [4.256, 3.054, 6.312], [7.015, 5.874, 6.686], [8.949, 10.359, 5.77], [6.221, 7.517, 12.24], [7.37, 8.236, 5.645], [9.215, 0.144, 11.879], [3.783, 0.12, 7.34], [3.107, 4.602, 9.929], [3.461, 9.398, 6.309], [7.691, 7.987, 11.805], [7.291, 8.768, 8.851], [8.755, 1.414, 7.836], [9.078, 4.192, 13.368], [9.688, 3.09, 12.337], [7.883, 3.927, 10.344], [9.02, 1.616, 12.574], [4.129, 4.965, 12.004], [2.096, 7.242, 5.44], [6.136, 8.044, 7.961], [7.091, 1.838, 5.707], [2.976, 8.644, 17.135], [9.135, 4.276, 7.056], [0.604, 6.722, 5.927], [6.324, 7.329, 6.497], [3.176, 3.6, 8.691], [1.942, 1.008, 13.377], [0.083, 9.958, 12.301], [7.357, 2.422, 9.918], [7.843, 4.937, 9.074], [9.776, 2.42, 5.561], [7.7, 7.974, 10.191], [1.796, 8.292, 9.471], [1.421, 3.504, 6.726], [3.222, 7.095, 7.762], [9.413, 3.639, 10.832], [3.409, 7.758, 6.284], [8.639, 8.682, 7.892], [7.986, 5.299, 12.973], [4.869, 7.239, 5.776], [4.165, 8.412, 10.922], [10.0, 7.893, 5.662], [8.78, 8.806, 6.243], [2.39, 10.143, 11.231], [7.026, 10.352, 9.099], [7.198, 4.658, 11.67], [1.558, 2.467, 13.804], [4.94, 4.144, 13.135], [2.829, 4.099, 11.473], [5.224, 0.85, 7.116], [3.758, 9.966, 8.801], [0.755, 3.132, 12.593], [4.596, 5.191, 10.412], [0.204, 5.249, 5.306], [0.657, 6.54, 7.544], [3.018, 9.225, 10.068], [5.748, 2.313, 6.594], [9.191, 0.487, 10.289], [5.052, 9.468, 18.49], [6.279, 2.543, 21.138], [7.856, 2.522, 24.688], [3.244, 8.223, 20.335], [4.399, 4.006, 17.316], [2.354, 2.53, 19.217], [5.11, 7.894, 20.356], [5.91, 5.955, 20.697], [0.946, 2.637, 21.018], [2.606, 6.026, 24.682], [7.374, 9.776, 18.546], [10.297, 2.524, 24.631], [8.696, 5.3, 19.61], [7.858, 6.02, 24.683], [2.599, 9.525, 24.686], [10.251, 7.777, 22.674], [9.002, 7.773, 24.261], [6.588, 1.148, 19.144], [6.415, 9.521, 23.161], [3.78, 2.218, 20.599], [9.003, 0.77, 24.263], [0.227, 5.7, 17.004], [7.528, 4.268, 22.871], [3.848, 10.286, 15.412], [6.057, 9.567, 20.998], [3.749, 0.772, 24.261], [5.001, 0.771, 22.676], [7.531, 0.769, 22.875], [9.874, 7.62, 17.063], [5.002, 7.77, 22.674], [3.749, 7.774, 24.258], [3.752, 4.273, 24.263], [10.419, 0.75, 20.429], [1.019, 4.16, 18.781], [7.405, 0.823, 17.01], [1.166, 6.026, 23.155], [1.286, 7.741, 20.184], [6.232, 3.932, 18.772], [6.416, 6.02, 23.16], [7.53, 7.773, 22.873], [5.001, 4.272, 22.678], [10.253, 0.772, 22.675], [0.886, 9.564, 21.065], [10.298, 6.025, 24.628], [7.976, 2.403, 18.113], [10.35, 8.059, 18.868], [3.662, 2.272, 17.759], [2.279, 7.777, 22.867], [2.281, 0.776, 22.87], [3.661, 4.422, 19.27], [6.415, 2.518, 23.161], [5.051, 4.058, 20.555], [1.163, 9.526, 23.156], [8.886, 10.387, 19.541], [5.282, 0.909, 20.565], [10.294, 9.526, 24.63], [1.166, 2.525, 23.158], [2.604, 2.525, 24.687], [4.72, 7.092, 18.288], [7.252, 5.452, 14.495], [9.833, 1.9, 17.178], [1.315, 0.907, 19.086], [5.04, 9.521, 24.628], [9.003, 4.27, 24.258], [5.046, 2.521, 24.635], [5.048, 6.025, 24.634], [7.851, 9.522, 24.694], [2.28, 4.275, 22.871], [0.86, 5.948, 21.032], [10.2, 4.281, 20.501], [10.252, 4.271, 22.673], [7.098, 5.93, 18.757], [8.274, 8.98, 16.821], [1.974, 6.499, 18.63], [5.962, 5.414, 16.689], [7.919, 10.318, 15.699], [7.841, 3.769, 16.437], [9.162, 2.608, 19.751], [4.401, 8.397, 17.535], [6.427, 10.043, 14.781], [10.482, 1.282, 15.943], [1.472, 5.358, 17.792], [0.64, 8.372, 15.943], [2.044, 9.412, 15.616], [5.265, 8.382, 16.169], [7.083, 7.843, 19.208], [4.824, 1.654, 13.502], [4.458, 2.943, 14.078], [0.491, 2.484, 15.064], [2.585, 4.818, 16.877], [9.417, 0.506, 15.114], [7.324, 5.144, 16.017], [4.976, 3.312, 15.472], [4.634, 8.716, 13.692], [1.203, 0.425, 16.197], [2.896, 3.272, 14.209], [8.155, 6.216, 16.801], [5.024, 9.482, 14.969]]}, "structure_after_r2SCAN": {"cell_angstrom": [10.5, 10.5, 30.0], "elements": "Si Si O O O O Si Si O Si Si Si O O Si O O O O O Si Si Si O Si Si O O Si Si O Si O O O O O Si Si O O O O O O O O O O O Si O Si O O O Si O O O Si O O O O O O O O Si Si O O O O O Hf Hf Hf O O O Hf O O O O O Hf O Hf O Hf O O O O Hf O O Hf O Hf Hf Hf O O Hf Hf O Hf O O O O O Hf O O O O O Hf Hf Hf O Hf O Hf O O O O O O Hf O O O O O Hf O Hf O O O Al O O P O P P O Al O O O P O O O P O O O O O P", "tags": "11101110100010000010101010011111000100001110011001001010010111100110010111211111121212222121212112221222111211222212111221212112221111222222112111111111111111111111111111", "positions_angstrom": [[1.665, 10.04, 12.632], [8.07, 1.082, 9.267], [1.998, 5.707, 9.612], [2.651, 1.291, 7.302], [1.977, 8.958, 13.741], [8.124, 9.518, 12.262], [4.673, 7.774, 12.242], [8.625, 1.405, 6.193], [8.592, 6.786, 12.467], [2.862, 2.906, 7.233], [1.826, 6.92, 8.586], [10.411, 3.842, 6.143], [3.973, 6.377, 12.637], [6.499, 3.457, 7.466], [7.624, 4.631, 7.51], [4.256, 3.054, 6.312], [7.015, 5.874, 6.686], [8.949, 10.359, 5.77], [6.257, 7.554, 12.237], [7.37, 8.236, 5.645], [9.235, 0.163, 11.838], [3.783, 0.12, 7.34], [3.13, 4.61, 9.917], [3.461, 9.398, 6.309], [7.726, 8.009, 11.79], [7.291, 8.768, 8.851], [8.755, 1.414, 7.836], [9.178, 4.238, 13.269], [9.737, 3.091, 12.258], [7.902, 3.902, 10.306], [9.032, 1.639, 12.518], [4.188, 4.92, 11.967], [2.096, 7.242, 5.44], [6.136, 8.044, 7.961], [7.091, 1.838, 5.707], [2.841, 8.53, 16.899], [9.135, 4.276, 7.056], [0.604, 6.722, 5.927], [6.324, 7.329, 6.497], [3.176, 3.6, 8.691], [1.958, 0.944, 13.35], [0.111, 9.972, 12.194], [7.344, 2.412, 9.899], [7.843, 4.937, 9.074], [9.776, 2.42, 5.561], [7.711, 7.978, 10.181], [1.77, 8.302, 9.442], [1.421, 3.504, 6.726], [3.222, 7.095, 7.762], [9.442, 3.617, 10.749], [3.409, 7.758, 6.284], [8.639, 8.682, 7.892], [8.045, 5.302, 12.877], [4.869, 7.239, 5.776], [4.161, 8.285, 10.804], [10.0, 7.893, 5.662], [8.78, 8.806, 6.243], [2.461, 10.109, 11.209], [7.026, 10.352, 9.099], [7.23, 4.645, 11.617], [1.57, 2.416, 13.719], [4.991, 4.039, 13.048], [2.855, 4.105, 11.452], [5.224, 0.85, 7.116], [3.758, 9.966, 8.801], [0.81, 3.057, 12.465], [4.637, 5.167, 10.375], [0.204, 5.249, 5.306], [0.657, 6.54, 7.544], [3.03, 9.185, 10.032], [5.748, 2.313, 6.594], [9.203, 0.489, 10.25], [4.89, 9.375, 18.237], [6.047, 2.483, 20.864], [7.601, 2.467, 24.412], [3.058, 8.17, 20.041], [4.222, 3.932, 17.068], [2.128, 2.472, 18.932], [4.917, 7.83, 20.116], [5.698, 5.887, 20.45], [0.755, 2.6, 20.739], [2.351, 5.971, 24.405], [7.198, 9.714, 18.31], [10.042, 2.47, 24.354], [8.474, 5.179, 19.316], [7.603, 5.965, 24.407], [2.344, 9.47, 24.409], [9.996, 7.722, 22.398], [8.747, 7.719, 23.984], [6.395, 1.08, 18.886], [6.16, 9.466, 22.884], [3.567, 2.152, 20.296], [8.748, 0.716, 23.986], [0.078, 5.666, 16.674], [7.274, 4.213, 22.595], [3.774, 10.293, 15.301], [5.844, 9.518, 20.734], [3.494, 0.718, 23.985], [4.747, 0.717, 22.4], [7.276, 0.714, 22.598], [9.708, 7.569, 16.826], [4.747, 7.716, 22.398], [3.495, 7.72, 23.982], [3.497, 4.219, 23.986], [10.221, 0.692, 20.173], [0.802, 4.114, 18.476], [7.308, 0.79, 16.789], [0.911, 5.972, 22.878], [1.092, 7.681, 19.922], [5.99, 3.867, 18.513], [6.161, 5.966, 22.883], [7.275, 7.718, 22.596], [4.747, 4.217, 22.401], [9.998, 0.718, 22.399], [0.681, 9.498, 20.798], [10.044, 5.971, 24.352], [7.803, 2.362, 17.902], [10.127, 7.967, 18.648], [3.433, 2.222, 17.474], [2.025, 7.722, 22.59], [2.026, 0.721, 22.593], [3.437, 4.367, 19.0], [6.16, 2.464, 22.885], [4.822, 3.994, 20.287], [0.908, 9.471, 22.879], [8.71, 10.303, 19.296], [5.066, 0.849, 20.287], [10.039, 9.471, 24.354], [0.911, 2.47, 22.881], [2.35, 2.47, 24.41], [4.584, 6.986, 18.026], [7.201, 5.42, 14.308], [9.716, 1.889, 16.999], [1.124, 0.834, 18.839], [4.786, 9.466, 24.352], [8.748, 4.215, 23.982], [4.792, 2.466, 24.358], [4.793, 5.97, 24.358], [7.596, 9.467, 24.417], [2.026, 4.22, 22.595], [0.646, 5.885, 20.758], [10.002, 4.227, 20.227], [9.997, 4.216, 22.396], [6.877, 5.881, 18.514], [8.115, 8.924, 16.596], [1.774, 6.443, 18.362], [5.807, 5.35, 16.418], [7.844, 10.287, 15.496], [7.732, 3.742, 16.243], [8.965, 2.516, 19.549], [4.269, 8.297, 17.284], [6.331, 10.026, 14.62], [10.4, 1.256, 15.797], [1.293, 5.308, 17.501], [0.462, 8.41, 15.772], [1.922, 9.375, 15.492], [5.134, 8.306, 15.922], [6.904, 7.779, 18.988], [4.775, 1.546, 13.283], [4.475, 2.812, 13.94], [0.448, 2.458, 14.928], [2.424, 4.773, 16.605], [9.359, 0.471, 14.951], [7.199, 5.1, 15.823], [5.022, 3.102, 15.336], [4.525, 8.812, 13.477], [1.122, 0.408, 16.074], [2.924, 3.2, 14.121], [7.982, 6.192, 16.611], [4.921, 9.493, 14.796]]}, "run_times": ["melt and quench of 2 cells with the learned potential PET-MAD, 64 runs (170 atoms): 2,314 to 6,516 s each on 4 vCPUs (AMD EPYC, Intel Xeon).", "r²SCAN relaxation, 128 runs (170 atoms): 113 to 1,440 s each on 16 vCPUs (AMD EPYC, Intel Xeon).", "HSE06 single point, 3 runs (170 atoms): 576 to 967 s each on 16 vCPUs (AMD EPYC, Intel Xeon)."]}